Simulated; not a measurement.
{"formula": "Cs2NaAsBr6", "space_group": "Fm-3m", "property": "relaxed structure and formation energy", "method": {"name": "r²SCAN+rVV10", "program": "dft", "known_error": "On compounds with a large volume per atom in our tests, it missed measured formation enthalpies by 0.06 eV per atom and volumes by 1.7% on average. Its competing phases and elements may have used any of our builds. Put on one zero, their energies agreed within 0.13 meV per atom in nine of ten, but about one magnetic run in fifty ended in another state."}, "notes": ["A learned potential took the relaxation's first steps, and DFT finished it. No distortion of lower symmetry was looked for, except any that an order of spins or orbitals brings, so the crystal may be unstable against one.", "The hull is built from a list of measured and predicted phases of these elements, in the same method. Most of those were relaxed by a learned potential and then loosely by DFT, which in a few left the potential's cell as it was.", "The formation energy is relative to bcc Cs, bcc Na, grey As and solid Br₂.", "Our list of phases has no other structure of this formula, so none was compared.", "The relaxed crystal is itself among the listed phases, one from the Materials Project.", "The gap of a halide in r²SCAN+rVV10 is typically 25 to 35% too narrow, by our tests."], "values": {"formation_energy_eV_per_atom": -1.41, "energy_above_hull_meV_per_atom": 25, "cohesive_energy_eV_per_atom": 2.87, "band_gap_eV": 2.72, "gap_is_direct": false, "least_direct_gap_eV": 2.95, "density_g_per_cm3": 4.22, "volume_Å3_per_atom": 33.16, "magnetic_order": "none", "dimensions_of_bonding": 3, "is_polar": false, "nearest_neighbours_Å": {"As–Br": 2.64, "Na–Br": 2.85, "Cs–Br": 3.89}, "neighbours": {"Cs": "12 Br at 3.89 Å [CsBr₁₂ cuboctahedron]", "Na": "6 Br at 2.85 Å [NaBr₆ octahedron]", "As": "6 Br at 2.64 Å [AsBr₆ octahedron]", "Br": "1 As at 2.64 Å, 1 Na at 2.85 Å and 4 Cs at 3.89 Å"}, "lowest_mixture_of_other_formulas": [{"formula": "Cs3As2Br9", "space_group": "P-3m1", "share_of_atoms": 0.7, "formation_energy_eV_per_atom": -1.241, "structure_is_by_analogy": true}, {"formula": "NaBr", "space_group": "Fm-3m", "share_of_atoms": 0.2, "formation_energy_eV_per_atom": -1.8, "structure_is_from": "the Materials Project"}, {"formula": "CsBr", "space_group": "Pm-3m", "share_of_atoms": 0.1, "formation_energy_eV_per_atom": -2.06, "structure_is_from": "the Materials Project"}], "energy_above_that_mixture_meV_per_atom": 25}, "structure": {"cell": {"a": 10.988}, "sites": [["Cs", "8c", 0.25, 0.25, 0.25], ["Na", "4a", 0, 0, 0], ["As", "4b", 0.5, 0.5, 0.5], ["Br", "24e", 0.2597, 0, 0]], "relaxed_in": "r²SCAN+rVV10", "before_relaxation": {"source": "a calculated one from the Materials Project", "space_group": "Fm-3m", "cell": {"a": 11.299}, "sites": [["Cs", "8c", 0.25, 0.25, 0.25], ["Na", "4a", 0, 0, 0], ["As", "4b", 0.5, 0.5, 0.5], ["Br", "24e", 0.263, 0, 0]]}}, "notes_on_the_results": {"notes": ["Through its 6 Br, Na shares corners with 6 As. Through its 6 Br, As shares corners with 6 Na. That count leaves out Cs.", "No moments survive from a start with parallel spins.", "The band gap is indirect, from W to L. The least direct gap lies at L."]}, "run_times": {"relaxation_and_ground_state": ["The learned potential PET-MAD, first guess at the structure, which DFT may not use (10 atoms): 12 s on 4 vCPUs (AMD EPYC).", "r²SCAN+rVV10 single point, 2 runs (10 atoms): 7 s (5×5×5 k-mesh) and 10 s (3×3×3 k-mesh, spin-polarised) on 4 vCPUs (Intel Xeon 6975P-C).", "r²SCAN+rVV10 relaxation (10 atoms, 3×3×3 k-mesh, 5 steps): 9 s on 4 vCPUs (AMD EPYC).", "r²SCAN+rVV10 single point with band energies, 2 runs (10 atoms, 3×3×3 k-mesh): 6 s (bands at 13 k-points) and 7 s (bands at 22 k-points) on 4 vCPUs (Intel Xeon).", "Together these used 3.4 vCPU-minutes."]}}